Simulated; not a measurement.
{"material": "amorphous Zn₇₃Sn₂₇ oxide", "family": "amorphous oxide semiconductors", "design": {"base": "Zn", "second": "Sn", "second_percent": 27, "third": null, "third_percent": 0, "fourth": null, "fourth_percent": 0}, "nominal_atomic_percent": {"O": 55.95, "Sn": 11.89, "Zn": 32.16}, "method": "One cell of this glass, which learned potentials quenched from the melt and DFT then relaxed. One cell's values scatter about the glass's. Springs kept the hot anions from pairing. So fast a quench leaves more disorder than a real glass has, and the composition may really crystallise or unmix. VASP then calculated the cells in r²SCAN+rVV10 at one k-point, without spin. A cell counts as relaxed if no force is over 0.15 eV/Å. A learned potential proposes how the ions follow a strain or a field, and directions in which it slides are pinned. That can leave one cell's modulus a fifth too high. The moduli are Voigt's averages, an upper bound. Neighbours are counted within 1.32 times the cation's usual distance to its three nearest anions, and their means are over the cations. The mean bond length averages each kind of bond's median. The formation energy is from the elements' crystals and molecules, whose runs had their own cutoff and k-meshes, with no correction. The electrons' responses are plain r²SCAN's. The spectrum is of independent electrons on a finer mesh, with the empty bands raised by HSE06's shift. Tauc's line is fitted where α is 30,000 to 200,000 per cm, and no gap is given where it ends well below the cells' lowest transitions. The index is at 633 nm, from ε∞ in a finite field, with that spectrum's dispersion.", "check_against_measurements": {"summary": "Against measurements on dense films and bulk glasses of oxides and oxynitrides, this method's mean error, and its root-mean-square error in a change, were: density 1% low and 5% (45 cases); Young's modulus 18% low and 21% (29 cases); index 1% high and 3% (34 cases); dielectric constant κ 3% low and 37% (76 cases); Tauc gap 13% low and 23% (31 cases, and 1 with no value). Over amorphous materials of all sorts, they were 1% high and 2% for 50 bond lengths, and 1% high and 13% for 53 coordination numbers. No formation energy or thermal conductivity was compared.", "properties": {"density": {"bar": "met", "least_change_taken_as_resolved": "12%"}, "Young's modulus": {"bar": "missed, with an error in a change of 21% (23% among films), against a bar of 11% and 64% for predicting no change", "least_change_taken_as_resolved": "26%"}, "refractive index": {"bar": "missed, with an error in a change of 4.1% among films, against a bar of 3.5% and 19% for predicting no change", "least_change_taken_as_resolved": "7%"}, "dielectric constant κ": {"bar": "missed, with an error in a change of 37% (45% among films), against a bar of 15% and 90% for predicting no change", "least_change_taken_as_resolved": "57%"}, "mean bond length": {"bar": "missed, with an error in a change of 2.7% among films, against a bar of 2% and 22% for predicting no change", "least_change_taken_as_resolved": "4%"}, "mean coordination number": {"bar": "missed, with an error in a change of 13% (15% among films), against a bar of 10% and 69% for predicting no change", "least_change_taken_as_resolved": "17%"}}}, "atoms_in_the_cell": {"O": 56, "Sn": 12, "Zn": 32}, "density_g_per_cm3": 5.903, "youngs_modulus_gpa": 100.002, "mean_coordination": 4.568, "mean_bond_length_angstrom": 2.013, "formation_energy_ev_per_atom": -1.622, "bulk_modulus_gpa": 101.071, "shear_modulus_gpa": 37.451, "failures": [], "structure_from_the_learned_potential": {"cubic_cell_side_angstrom": 10.764, "positions_angstrom": {"O": [[3.276, 1.576, 6.76], [9.292, 1.8, 9.606], [6.508, 0.35, 9.695], [8.771, 0.658, 6.27], [4.07, 9.608, 4.454], [5.49, 8.195, 9.78], [7.768, 9.33, 0.888], [3.322, 9.335, 7.237], [9.901, 8.778, 6.204], [8.898, 6.794, 2.058], [2.723, 4.212, 8.587], [1.017, 0.295, 5.446], [8.203, 4.564, 10.302], [1.111, 1.65, 0.423], [2.559, 4.416, 0.792], [8.492, 9.829, 8.65], [10.2, 10.159, 0.18], [8.877, 3.155, 5.003], [2.222, 6.386, 6.215], [6.452, 8.84, 6.829], [8.309, 1.17, 1.445], [6.925, 3.02, 7.524], [3.266, 7.307, 1.504], [9.573, 7.612, 9.992], [2.564, 7.13, 9.456], [5.696, 0.82, 5.83], [1.303, 8.343, 4.521], [2.036, 10.308, 2.276], [0.008, 6.94, 7.831], [3.358, 1.933, 3.437], [4.875, 2.654, 0.536], [7.747, 6.507, 8.154], [5.067, 5.868, 7.656], [10.525, 1.401, 3.365], [1.84, 5.557, 3.4], [0.837, 10.058, 8.587], [10.278, 3.847, 2.235], [6.072, 7.372, 2.316], [7.522, 3.959, 2.278], [4.555, 7.011, 5.044], [0.953, 3.198, 5.342], [0.157, 5.233, 10.533], [9.59, 4.326, 7.676], [3.643, 4.019, 5.866], [9.605, 9.628, 2.855], [10.011, 5.838, 4.869], [7.489, 1.269, 3.821], [0.837, 1.83, 7.73], [5.995, 3.354, 5.099], [0.74, 7.737, 1.313], [4.625, 4.794, 3.043], [5.315, 5.25, 10.662], [5.515, 10.425, 1.886], [7.282, 5.966, 5.04], [3.581, 10.58, 9.969], [7.266, 9.036, 4.154]], "Sn": [[2.003, 0.104, 7.171], [0.346, 7.091, 5.823], [8.858, 2.53, 2.974], [3.382, 5.495, 4.548], [7.529, 10.411, 2.67], [10.091, 8.769, 8.365], [7.306, 1.95, 5.815], [2.132, 3.23, 6.989], [8.372, 0.237, 10.364], [9.638, 8.378, 1.128], [1.839, 6.342, 0.389], [9.436, 5.768, 9.062]], "Zn": [[2.35, 0.14, 0.5], [4.783, 6.138, 1.559], [8.038, 9.633, 5.969], [6.556, 9.402, 8.682], [3.136, 6.073, 7.959], [3.044, 8.276, 5.544], [0.329, 4.538, 3.91], [9.063, 5.088, 1.266], [0.084, 0.36, 1.786], [5.871, 8.635, 0.841], [6.381, 6.905, 6.534], [5.341, 8.327, 3.793], [7.802, 7.142, 3.551], [3.886, 3.942, 10.103], [4.423, 2.106, 5.118], [8.352, 3.148, 8.736], [3.872, 0.049, 2.967], [5.558, 4.205, 6.87], [1.549, 1.678, 4.06], [3.747, 3.305, 2.076], [6.47, 4.646, 3.782], [5.088, 0.765, 0.095], [2.022, 8.331, 2.655], [3.605, 8.751, 9.376], [4.977, 9.954, 6.241], [10.299, 1.84, 6.013], [6.166, 6.34, 9.288], [8.716, 4.902, 6.013], [0.309, 1.167, 9.486], [10.651, 9.83, 4.478], [0.763, 3.517, 0.665], [6.549, 3.852, 0.558]]}}, "structure_relaxed_by_dft": {"cubic_cell_side_angstrom": 10.747, "positions_angstrom": {"O": [[3.272, 1.591, 6.778], [9.292, 1.808, 9.628], [6.499, 0.361, 9.675], [8.755, 0.659, 6.265], [4.059, 9.589, 4.438], [5.478, 8.185, 9.76], [7.756, 9.315, 0.883], [3.316, 9.309, 7.225], [9.88, 8.766, 6.196], [8.894, 6.775, 2.063], [2.715, 4.214, 8.583], [1.033, 0.29, 5.448], [8.195, 4.554, 10.278], [1.127, 1.644, 0.432], [2.557, 4.416, 0.796], [8.484, 9.816, 8.642], [10.198, 10.141, 0.18], [8.863, 3.149, 4.993], [2.201, 6.358, 6.201], [6.435, 8.823, 6.819], [8.296, 1.166, 1.448], [6.923, 3.025, 7.513], [3.28, 7.317, 1.502], [9.562, 7.596, 9.981], [2.546, 7.129, 9.447], [5.675, 0.825, 5.833], [1.293, 8.334, 4.517], [2.026, 10.291, 2.272], [0.019, 6.919, 7.814], [3.354, 1.932, 3.427], [4.868, 2.649, 0.525], [7.756, 6.503, 8.132], [5.057, 5.865, 7.652], [10.499, 1.38, 3.38], [1.834, 5.569, 3.374], [0.835, 10.031, 8.578], [10.267, 3.825, 2.227], [6.083, 7.359, 2.31], [7.514, 3.949, 2.272], [4.546, 7.002, 5.04], [0.953, 3.197, 5.325], [0.161, 5.225, 10.518], [9.607, 4.31, 7.656], [3.625, 4.01, 5.856], [9.578, 9.607, 2.853], [9.975, 5.836, 4.844], [7.458, 1.269, 3.813], [0.823, 1.83, 7.725], [5.983, 3.355, 5.093], [0.742, 7.726, 1.326], [4.615, 4.79, 3.04], [5.318, 5.242, 10.64], [5.5, 10.408, 1.874], [7.259, 5.953, 5.037], [3.551, 10.583, 9.896], [7.252, 9.016, 4.155]], "Sn": [[2.011, 0.112, 7.18], [0.333, 7.08, 5.806], [8.844, 2.522, 2.972], [3.371, 5.485, 4.538], [7.507, 10.388, 2.672], [10.074, 8.744, 8.353], [7.289, 1.947, 5.802], [2.106, 3.241, 6.99], [8.36, 0.237, 10.355], [9.624, 8.362, 1.131], [1.843, 6.337, 0.403], [9.435, 5.753, 9.046]], "Zn": [[2.347, 0.103, 0.492], [4.791, 6.127, 1.555], [8.022, 9.615, 5.961], [6.544, 9.398, 8.665], [3.129, 6.078, 7.948], [3.032, 8.261, 5.536], [0.327, 4.534, 3.895], [9.052, 5.074, 1.262], [0.087, 0.364, 1.786], [5.851, 8.622, 0.837], [6.353, 6.896, 6.516], [5.334, 8.305, 3.783], [7.811, 7.122, 3.564], [3.882, 3.941, 10.082], [4.401, 2.119, 5.114], [8.359, 3.129, 8.715], [3.866, 0.052, 2.956], [5.536, 4.199, 6.862], [1.548, 1.667, 4.052], [3.75, 3.301, 2.069], [6.458, 4.639, 3.768], [5.057, 0.767, 0.067], [2.032, 8.312, 2.668], [3.601, 8.737, 9.33], [4.967, 9.933, 6.221], [10.285, 1.837, 6.002], [6.171, 6.335, 9.271], [8.691, 4.891, 6.008], [0.319, 1.145, 9.482], [10.629, 9.828, 4.472], [0.764, 3.508, 0.648], [6.547, 3.835, 0.543]]}}, "run_times": ["melt and quench on the learned potential PET-MAD-S 1.6 (with VASP's single points, to correct its pressure), 6 runs (100 to 102 atoms): 2,465 to 5,150 s each on 16 vCPUs (AMD EPYC, Intel Xeon).", "r²SCAN+rVV10 relaxation in VASP, 6 runs (100 to 102 atoms): 605 to 1,418 s each on 16 vCPUs (AMD EPYC, Intel Xeon).", "r²SCAN response to a field in VASP, 4 runs (100 to 102 atoms): 1,696 to 3,250 s each on 16 vCPUs (AMD EPYC, Intel Xeon).", "r²SCAN+rVV10 force constants in VASP, 4 runs (100 to 102 atoms): 1,642 to 2,491 s each on 16 vCPUs (AMD EPYC, Intel Xeon).", "r²SCAN+rVV10 elastic constants in VASP, 6 runs (100 to 102 atoms): 2,445 to 3,150 s each on 16 vCPUs (AMD EPYC, Intel Xeon).", "HSE06 levels in VASP, 4 runs (100 to 102 atoms): 206 to 324 s each on 16 vCPUs (AMD EPYC, Intel Xeon).", "r²SCAN optical spectrum in VASP, 4 runs (100 to 102 atoms): 1,761 to 2,195 s each on 16 vCPUs (AMD EPYC, Intel Xeon)."]}